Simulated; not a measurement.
{"fragment": "CHCHCHCHCH", "formula": "C5H5", "face": "TaSi₂(10-12)", "about": "Part of a network of reactions for the thermal atomic layer deposition of TaSi2 on itself. The slab was cut from the crystal at rev-vdW-DF2's lattice (a = 4.800, c = 6.586 Å), and is 7.6 Å thick, with its lowest 52% of atoms held and Si outermost. In rev-vdW-DF2 it had the lowest surface energy of 24 endings of 6 low-index faces that aren't polar, each in its smallest cell, at chemical potentials midway between those of the film's equilibria with its two neighbouring solids. In rev-vdW-DF2's tests of this slab with Cl, CO and an adatom, a finer k-mesh than the energies' moved an energy of adsorption by up to 0.009 eV (0.6%), a wider cell (where the site was the same) by 0.01 eV (0.7%), and more held layers by 0.06 eV (3.8%), where the percentages are of those energies' mean size.", "method": "Plane-wave PAW DFT. rev-vdW-DF2 made the structures and vibrations, from starts that learned potentials proposed, and r²SCAN+rVV10, optB88-vdW and RPBE are single points on those structures. optB88-vdW is close kin to rev-vdW-DF2, so their agreement shows little, and RPBE has no dispersion, so it binds large fragments too weakly. A star marks what is adsorbed. Each fragment is alone in its cell on a clean face, where a film that grows is crowded and rough. Energies are electronic, with no zero-point energy unless they say so. The slab is Ta27Si60, with its lowest 45 atoms held, in a cell of 1.53 nm² by 22.5 Å, with a dipole correction. Its k-mesh is 2×2 shifted for structures and 3×3 shifted for energies, which are extrapolated from a Gaussian smearing of 0.2 eV. Each energy had a search for lower electronic states. rev-vdW-DF2's also tested for a magnet, and the other methods have spin only where it found one. Free molecules and solids were relaxed in rev-vdW-DF2 too, in cells and meshes of their own, and each method has one cutoff for them and the slab. Atoms count as bonded within 1.22 times the sum of their covalent radii plus 0.1 Å, and hollows of different stacking aren't told apart. Wavenumbers are with the slab held still, so by the reduced mass the stretch of a bond to one of its atoms is too low, by up to about half where that atom is much the lighter.", "search": "The learned potential PET-MAD relaxed 112 starts, which were made by docking it at random sites. It then tried 96 changes to the lowest. Another learned potential relaxed 144 more starts. DFT relaxed 6 of the proposed structures.", "known_errors": ["Against 9 binding energies of H, O and small molecules on Ru, Rh and Ir, derived from measurements, the mean absolute error was 0.33 eV (29% of the mean size) in rev-vdW-DF2, 0.49 (43%) in r²SCAN+rVV10, 0.33 (29%) in optB88-vdW and 0.29 (25%) in RPBE. In rev-vdW-DF2, all of them were too strong. RPBE's error is mostly that of NH₃ and two alkanes, which it binds too weakly or not at all. In rev-vdW-DF2, 7 differences between them of over 0.2 eV (0.61 on average) were 25% off, and 100% had the right sign. So rev-vdW-DF2 missed our pass mark (0.2 eV and 25%, with differences under 50% off and 85% right in sign). Trends between faces are barely tested. No measured case had a halogen, a precursor or a large ligand, or was on Mo or a compound.", "A random 75 early fragments were searched again, about three times as hard and from another seed. In rev-vdW-DF2 that found a state over 0.1 eV lower (3% of a mean formation energy) in 6 of them, by at most 0.8 eV. The larger ones among them had had about 50 to 65 starts on PET-MAD, where later ones have 112."], "first_starts_that_became_something_else_on_PET-MAD": {"cyclo[CH(CHCH)CHCH]*": 6, "cyclo[CH(CH)CHCHCH]*": 2, "CHCHCHCCH* + H*": 2, "(Cp)*": 1, "others": 1}, "formation_energy_eV": {"reaction": "5 CH4(g) → CHCHCHCHCH* + 7.5 H2(g)", "rev-vdW-DF2": 4.92, "r²SCAN+rVV10": 5.58, "optB88-vdW": 4.97, "RPBE": 6.77, "range": "1.85 eV, 33% of their mean size (0.66 eV without RPBE)", "signs": "agree"}, "in_rev-vdW-DF2": {"bonded": "C to 1 Si and 1 Ta (×2); C to 1 Ta (×3)", "bonds_to_the_slab_Å": {"C1–Si(s)": [1.86], "C1–Ta(s)": [2.38], "C3–Ta(s)": [2.61], "C5–Ta(s)": [2.59], "C7–Ta(s)": [2.39], "C9–Si(s)": [1.86], "C9–Ta(s)": [2.42]}, "own_bonds_Å": {"C1–C3": 1.42, "C3–C5": 1.45, "C5–C7": 1.41, "C7–C9": 1.43}, "bader_charge_e": -2.07, "bader_charges_e": {"C1": -0.94, "C3": -0.12, "C5": -0.17, "C7": -0.13, "C9": -0.93}, "work_function_eV": {"clean": 4.94, "with_it": 4.46}, "d_band_centre_of_the_bonded_atoms_when_clean_eV": 0.62, "largest_move_of_a_slab_atom_Å": 0.36, "wavenumbers_cm-1": "126 230 251 287 314 403 436 495 529 575 693 713 768 803 829 887 943 1088 1116 1172 1235 1264 1303 1400 1443 2873 2920 2993 3022 3036", "poses_and_their_eV_above_it_on_the_structures_mesh": [["C to 1 Si and 1 Ta (×2); C to 1 Ta (×3)", 0.0], ["C to 1 Si and 1 Ta; C to 1 Ta (×2); C to 2 Ta; C to 1 Si and 2 Ta", 0.01], ["C to 1 Si and 1 Ta (×2); C to 1 Ta (×3)", 0.19], ["C to 1 Si and 1 Ta; C to 1 Ta (×3); C to 1 Si and 2 Ta", 0.28], ["C to 1 Si and 1 Ta (×2); C to 1 Si; C to 2 Ta; C to 1 Ta", 0.32], ["C to 1 Si and 2 Ta; H to 1 Ta; C to 1 Ta; C to 1 Si and 1 Ta", 0.47]], "structure_Å": "C1 0.00 0.00 1.24; H2 0.63 -0.70 1.80; C3 0.25 1.37 1.49; H4 1.11 1.62 2.12; C5 -0.76 2.41 1.32; H6 -1.78 2.06 1.53; C7 -0.63 3.81 1.21; H8 -1.58 4.37 1.22; C9 0.57 4.51 0.89; H10 1.50 4.22 1.41; Ta(s) 1.28 0.44 -0.72; Si(s) -1.19 -0.80 0.06; Ta(s) -0.12 3.23 -1.05; Si(s) 0.81 5.92 -0.31"}, "run_times": ["a search for a fragment's poses with the learned potential PET-MAD (97 atoms): 650 s on 16 vCPUs (AMD EPYC).", "relaxations with a learned potential, and not DFT (97 atoms): 24 s on one shared H100.", "rev-vdW-DF2 relaxation of a slab, 7 runs (87 to 97 atoms): 36 to 516 s each on 16 vCPUs (AMD EPYC, Intel Xeon).", "rev-vdW-DF2 single point on a slab, with a search for lower electronic states, 4 runs (87 to 97 atoms): 24 to 365 s each on 16 vCPUs (AMD EPYC).", "r²SCAN+rVV10 single point on a slab, with a search for lower electronic states, 2 runs (87 to 97 atoms): 109 to 253 s each on 16 vCPUs (AMD EPYC, Intel Xeon).", "optB88-vdW single point on a slab, with a search for lower electronic states, 2 runs (87 to 97 atoms): 45 to 80 s each on 16 vCPUs (AMD EPYC).", "RPBE single point on a slab, with a search for lower electronic states, 2 runs (87 to 97 atoms): 39 to 79 s each on 16 vCPUs (AMD EPYC, Intel Xeon).", "rev-vdW-DF2 force constants of an adsorbate by finite differences in the DFT code, 2 runs (97 atoms): 1,228 to 1,980 s each on 16 vCPUs (Intel Xeon)."]}